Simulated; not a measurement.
{"formula": "Zr3NiRu2", "space_group": "P4/mmm", "property": "Bader charges", "method": {"name": "r²SCAN, with Bader's analysis of the density", "program": "our DFT code", "known_error": "In our tests on over 100 crystals, our DFT code's and VASP's mean charges of an element differed by 0.01 e in the median, and by about 0.3 e at most, in perchlorates, where our DFT code's match a calculation with all the electrons."}, "notes": ["Sites are numbered by element in the order of the structure's list, and are given only where an element's atoms differ by 0.05 e or more.", "A Bader charge is not an oxidation state: in a salt it's usually smaller, and in an alloy it also counts how the atoms share the space.", "Our own script averages the atoms' charges, and gives any maximum of the density on a bond between two like atoms of a non-metal or metalloid to those atoms.", "Electrons between the atoms, as in an electride, count as an atom's unless the density has a maximum there."], "caution": "The crystal's structure or ground state is in some doubt; see the notes after the results.", "structure": {"cell": {"a": 3.247, "c": 9.69}, "sites": [["Zr", "1a", 0, 0, 0], ["Zr", "2g", 0, 0, 0.3371], ["Ni", "1d", 0.5, 0.5, 0.5], ["Ru", "2h", 0.5, 0.5, 0.1689]], "relaxed_in": "r²SCAN", "starting_structure": "a calculated one from the Alexandria database"}, "values": {"mean_charges_e": {"Zr": 1.49, "Ni": -1.3, "Ru": -1.58}, "charges_of_unlike_sites_e": {"Zr1": 1.54, "Zr2": 1.46}, "mean_basin_volumes_Å3": {"Zr": 13.5, "Ni": 18.1, "Ru": 21.7}}, "ground_state": {"method": "r²SCAN", "program": "our DFT code", "energy_above_hull_meV_per_atom": 57, "magnetic_order": "antiferromagnetic"}, "notes_on_the_results": {"notes": ["The remaining notes are on the crystal's structure and ground state.", "Only some starts reach its moments, and DFT often gives such a metal moments that the real one lacks, so this one's may not be real."]}, "run_times": {"this_property": ["Our DFT code, r²SCAN single point with Bader charges, 2 runs (12 atoms, 512 k-points, spin-polarised): 36 to 55 s each on 16 vCPUs (AMD EPYC)."]}}